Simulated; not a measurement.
{"formula": "Y2Rh5P2", "space_group": "P4/mmm", "property": "Bader charges", "method": {"name": "r²SCAN, with Bader's analysis of the density", "program": "our DFT code", "known_error": "In our tests on over 100 crystals, our DFT code's and VASP's mean charges of an element differed by 0.01 e in the median, and by about 0.3 e at most, in perchlorates, where our DFT code's match a calculation with all the electrons."}, "notes": ["Sites are numbered by element in the order of the structure's list, and are given only where an element's atoms differ by 0.05 e or more.", "A Bader charge is not an oxidation state: in a salt it's usually smaller, and in an alloy it also counts how the atoms share the space.", "Our own script averages the atoms' charges, and gives any maximum of the density on a bond between two like atoms of a non-metal or metalloid to those atoms.", "Electrons between the atoms, as in an electride, count as an atom's unless the density has a maximum there."], "structure": {"cell": {"a": 4.075, "c": 8.69}, "sites": [["Y", "1a", 0, 0, 0], ["Y", "1b", 0, 0, 0.5], ["Rh", "1c", 0.5, 0.5, 0], ["Rh", "4i", 0, 0.5, 0.2423], ["P", "2h", 0.5, 0.5, 0.3592]], "relaxed_in": "r²SCAN", "starting_structure": "a calculated one from the Alexandria database"}, "values": {"mean_charges_e": {"Y": 1.78, "Rh": -0.6, "P": -0.29}, "charges_of_unlike_sites_e": {"Y1": 1.7, "Y2": 1.86, "Rh1": -0.66, "Rh2": -0.58}, "mean_basin_volumes_Å3": {"Y": 13.4, "Rh": 17.8, "P": 14.4}}, "ground_state": {"method": "r²SCAN", "program": "our DFT code", "energy_above_hull_meV_per_atom": 12, "magnetic_order": "none"}, "run_times": {"this_property": ["Our DFT code, r²SCAN single point with Bader charges (9 atoms, 576 k-points): 28 s on 4 vCPUs (AMD EPYC)."]}}